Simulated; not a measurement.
{"formula": "Y3NTe3", "space_group": "P2_1/c", "property": "electric field gradients and quadrupole couplings", "method": {"name": "r²SCAN+rVV10", "program": "dft", "known_error": "In our tests on 74 crystals, 83 quadrupole couplings of various elements lay typically 10% from the measured ones, and within 25% four times in five, though small ones can be far off."}, "notes": ["The gradients are for atoms at rest. Vzz is the tensor's principal value of largest size. A coupling is the size of eQVzz/h, for the isotope's tabulated quadrupole moment Q (Stone, IAEA, INDC(NDS)-0833, 2021). A site's number counts its element's sites in the structure's order.", "Spin–orbit coupling is left out, which can move the gradients at and beside Te. In our tests it moved some heavy elements' by next to nothing, and Bi's in Bi₂Se₃ by over half.", "The remaining notes are on the crystal's structure and ground state.", "The gap in r²SCAN+rVV10 is typically 20 to 30% too narrow, by our tests.", "With spin–orbit coupling a gap in r²SCAN+rVV10 is usually too narrow, so it needn't be nearer the real one than the gap without."], "caution": "Some of these results are doubtful; see the notes after them.", "values": {"sites": {"Y1": {"Vzz_1e21_V_per_m2": 10.4, "asymmetry": 0.96}, "Y2": {"Vzz_1e21_V_per_m2": -11.5, "asymmetry": 0.47}, "Y3": {"Vzz_1e21_V_per_m2": -9.69, "asymmetry": 0.13}, "N": {"Vzz_1e21_V_per_m2": 0.86, "asymmetry": 0.26, "Vzz_axis": "at 82° to its shortest bond (to Y)", "isotope": "14N", "quadrupole_coupling_size_MHz": 0.424, "highest_NQR_line_MHz": 0.345}, "Te1": {"Vzz_1e21_V_per_m2": 4.23, "asymmetry": 0.66}, "Te2": {"Vzz_1e21_V_per_m2": -3.93, "asymmetry": 0.66}, "Te3": {"Vzz_1e21_V_per_m2": -9.79, "asymmetry": 0.23}}}, "structure": {"cell": {"a": 8.086, "b": 11.914, "c": 8.629, "beta": 108.86}, "sites": [["Y", "4e", 0.1028, 0.0236, 0.3622], ["Y", "4e", 0.2668, 0.7095, 0.1547], ["Y", "4e", 0.3391, 0.0882, 0.7952], ["N", "4e", 0.1734, 0.5349, 0.1238], ["Te", "4e", 0.0083, 0.234, 0.6871], ["Te", "4e", 0.2757, 0.5202, 0.5862], ["Te", "4e", 0.4536, 0.1916, 0.517]], "relaxed_in": "r²SCAN+rVV10", "starting_structure": "a calculated one from the Materials Project"}, "ground_state": {"method": "r²SCAN+rVV10", "program": "dft", "energy_above_hull_meV_per_atom": 0, "magnetic_order": "none"}, "notes_on_the_results": {"notes": ["By Löwdin's projections, N's p orbital along the axis of Vzz holds 1.41 electrons, and the two across it 1.42 each on average. These counts move charge from anions to cations, so they compare only between sites with like neighbours, and to about 0.03 electron. In our tests an imbalance of under 0.2 electron followed the gradient poorly.", "Where the asymmetry is near 1, Vzz's sign and axis say little.", "The remaining notes are on the crystal's structure and ground state.", "The ground state's band edges weren't searched for again with spin–orbit coupling, so its gap with that may be too wide."]}, "run_times": {"this_property": ["r²SCAN+rVV10 single point with electric field gradients (28 atoms, 48 k-points): 27 s on 16 vCPUs (AMD EPYC).", "r²SCAN+rVV10 single point (28 atoms, 48 k-points): 38 s on 16 vCPUs (AMD EPYC).", "Together these used 17 vCPU-minutes."]}}